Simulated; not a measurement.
{"formula": "Ba2Co3N2", "space_group": "Cmce", "property": "refractive index and optical absorption", "method": {"name": "r²SCAN by independent particles, moved to HSE06's gap, without excitons, local fields, phonons or spin–orbit coupling", "program": "dft", "known_error": "We have no test on magnets, and in our tests on 54 other crystals with direct gaps over 1.2 eV, it missed the refractive index measured below the gap by 3% on average."}, "notes": ["In a magnet one shift for all transitions is crude, and those within an ion's own shell, which colour many such crystals, are missing. Its magnetic order, with its orbitals, has less symmetry than the given structure, and so adds to any difference between polarisations. Domains, or warmth, would average that part out.", "HSE06 can open a false gap in a magnetic chalcogenide, pnictide or intermetallic compound of V, Cr, Fe, Co or Ni that is really a metal, or make a real gap far too wide: in one of our tests three times the measured one.", "The onsets share the error of HSE06's gap. In our tests on 44 magnetic insulators of 3d metals, HSE06 missed the measured gap, mostly an edge of absorption, by 0.7 eV on average, and was usually too wide.", "The remaining notes are on the crystal's structure and ground state.", "r²SCAN can choose the wrong magnetic order, or give one to a crystal that really has none.", "r²SCAN puts the magnetic metals Cr, Fe and Co too low in energy beside many of their compounds, so this crystal's energy above the hull may be too high."], "caution": "Some of these results are doubtful; see the notes after them.", "structure": {"cell": {"a": 7.148, "b": 10.497, "c": 7.323}, "sites": [["Ba", "8f", 0, 0.1703, 0.4115], ["Co", "4a", 0, 0, 0], ["Co", "8e", 0.25, 0.4337, 0.25], ["N", "8f", 0, 0.0693, 0.764]], "relaxed_in": "r²SCAN", "starting_structure": "a guess, made by putting other elements into another crystal's structure, and relaxing or resizing it with learned potentials"}, "values": {"refractive_index_at_long_wavelengths": 4.92, "electronic_permittivity": 24.2, "refractive_index_at_589_nm": 2.59, "refractive_index_at_589_nm_by_polarisation": {"along a": 2.44, "along b": 3.02, "along c": 2.46}, "birefringence_at_long_wavelengths": 2.55, "birefringence_at_589_nm": 0.628, "abbe_number": null, "onset_of_direct_absorption_at_1_per_μm_eV": 0.19, "onset_above_band_gap_eV": 0.08, "onset_of_direct_absorption_at_10_per_μm_eV": 0.74, "direct_absorption_at_589_nm_per_μm": 40, "efficiency_of_an_ideal_solar_cell_0.5_μm_thick_by_direct_absorption_percent": 0.3}, "ground_state": {"method": "r²SCAN", "program": "dft", "energy_above_hull_meV_per_atom": 89, "magnetic_order": "antiferromagnetic"}, "notes_on_the_results": {"notes": ["Every transition is moved down by 0.08 eV, which makes the least direct gap 0.17 eV, as in HSE06. The band gap in HSE06 is 0.11 eV, and without phonons nothing is absorbed between the two.", "The transition across r²SCAN's least direct gap is weak: its Kane energy 2|p|²/m is 0.36 eV, as a mean over polarisations (0.73 along a, 0.05 along b and 0.31 along c). No transition at that point up to 3.0 eV higher has a mean Kane energy of 1 eV.", "Some polarisation reaches 1 per μm at 0.17 eV, and at 0.49 eV all of them do, a spread of 0.31 eV. By axis, it is first reached at 0.18 eV along a, 0.47 eV along b and 0.20 eV along c.", "Up to 7 eV, the mean ε₂, smoothed by 0.1 eV, has a peak of 15 at 1.6 eV.", "Light of 589 nm lies above the direct gap, so the index there is the real part of a complex one, which we haven't tested and which can change fast with the wavelength. The mean index doesn't rise from 656 nm to 486, where it is 2.76 and 2.41, so it has no Abbe number.", "Sunlight (AM1.5G) offers 69.0 mA/cm² above the band gap of 0.11 eV, of which a film 500 nm thick on a mirror, with no reflection at its front, absorbs 68.9 by direct transitions. With only the radiative loss of a perfect absorber with that gap, a film's efficiency would be 0.3%.", "The order of its spins splits polarisations that the given structure makes alike, so the spread of the onsets is unsure, and the birefringence may owe something to that order.", "The remaining notes are on the crystal's structure and ground state.", "In its magnetic order, a distortion strains the crystal by up to 0.9% and shifts atoms by up to 0.09 Å, which is averaged out in the structure that is given.", "Calculated moments can open a gap as narrow as this crystal's in one that is really a metal, as r²SCAN's do in TaSe₂, though a real gap may also be wider."]}, "run_times": {"this_property": ["HSE06 single point with band energies, 4 runs (28 atoms, 18 k-points, spin-polarised): from 91 s to 1.8 min (both of those: bands at 8 k-points) on 32 vCPUs (AMD EPYC), summing to 6.5 min.", "PBEsol+U single point, 3 runs (28 atoms, 6 k-points, spin-polarised): 19 to 88 s each on 4 vCPUs (AMD EPYC), summing to 2.2 min.", "PBEsol+U search for the lowest filling of the orbitals (28 atoms, 6 k-points, spin-polarised, light settings): 9.6 min on 4 vCPUs (AMD EPYC).", "r²SCAN single point with independent-particle optics (28 atoms, 84 k-points, 368 bands, k·p interpolation between the k-points, spin-polarised): 5.9 min on 16 vCPUs (AMD EPYC).", "r²SCAN single point with independent-particle optics (28 atoms, 84 k-points, 1 k-point for the optics, 134 empty bands, spin-polarised): 3.1 min on 16 vCPUs (AMD EPYC).", "Together these used 6.7 vCPU-hours."]}}